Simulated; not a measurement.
{"formula": "Cs2LiVS4", "space_group": "Fddd", "property": "lattice thermal conductivity", "of": {"temperature_K": 300}, "method": {"name": "the phonons' Boltzmann equation with three-phonon, four-phonon and isotope scattering, and wave-like tunnelling between branches, on forces from r²SCAN+rVV10", "program": "The DFT code, phono3py 4.13 and FourPhonon 1.3, with our own scripts for the force constants", "known_error": "In our test of r²SCAN near 300 K on 7 crystals with such strongly damped phonons, it was typically a factor of 1.4 from the measured value, and mostly too low."}, "notes": ["The conductivity is a mean over directions, for the perfect lattice as it is at 0 K, whether or not that survives to this temperature.", "The force constants were fitted to the forces in 86 randomly displaced supercells, with Born charges found by perturbation theory with r²SCAN.", "The strongest bonds set the cubic forces' share, which says little of a loosely held atom.", "The carriers' medians are weighted by the heat that each mode carries, and that of the free path needn't be the product of the other two. These medians follow whichever modes still carry the heat, so more scattering can raise them.", "The carriers' speed along a direction is only its part that way, and the figures that name no direction are of the mean.", "Branches are counted from the lowest at each wavevector.", "The phonons' mesh has 540 wavevectors, and a listed mode's share of the heat is that of all its equivalent wavevectors together. The modes nearest Γ also stand for the longer waves that the mesh misses, so their shares, and those of the lowest frequencies, depend on the mesh. The four-phonon rates are sampled at random, so the lifetime and share of a mode that is scattered mostly that way can be far off.", "Tunnelling between branches is in the conductivity, and is left out of the shares of the heat and of the medians.", "Wavevectors q are in the reciprocal axes of the conventional cell.", "The remaining notes are on the crystal's structure and ground state.", "The gap in r²SCAN+rVV10 is typically 20 to 30% too narrow, by our tests."], "caution": "Some of these results are doubtful; see the notes after them.", "values": {"conductivity_W_per_m_K": 0.57, "conductivity_by_axis_W_per_m_K": {"a": 0.87, "b": 0.4, "c": 0.43}, "isotopically_pure_conductivity_W_per_m_K": 0.58, "conductivity_in_100_nm_grains_W_per_m_K": 0.5, "conductivity_by_axis_within_one_100_nm_grain_W_per_m_K": {"a": 0.82, "b": 0.34, "c": 0.34}, "frequency_below_which_heat_is_carried_in_100_nm_grains_cm-1": {"50%": 45, "90%": 219}, "percent_of_heat_by_the_lowest_three_branches_in_100_nm_grains": 35, "lattice_thermal_diffusivity_mm2_per_s": 0.46, "isochoric_heat_capacity_MJ_per_m3_K": 1.23, "heat_carriers": {"median_free_path_nm": 3.9, "median_speed_km_per_s": 1.4, "median_lifetime_ps": 3.4, "percent_of_heat_capacity_that_carries_half_the_heat": 2.4}, "heat_carriers_along_the_best_direction": {"median_speed_km_per_s": 1.3, "median_lifetime_ps": 1.8, "percent_of_heat_capacity_that_carries_half_the_heat": 3.3}, "heat_carriers_along_the_worst_direction": {"median_speed_km_per_s": 1.1, "median_lifetime_ps": 5.8, "percent_of_heat_capacity_that_carries_half_the_heat": 0.49}, "frequency_below_which_heat_is_carried_cm-1": {"50%": 34, "90%": 210}, "percent_of_heat_by_frequency_cm-1": {"0 to 50": 59, "50 to 100": 18, "100 to 150": 9, "150 to 200": 3, "200 to 250": 5, "250 to 300": 0, "300 to 350": 0, "350 to 400": 0, "400 to 450": 1, "450 to 500": 3, "over 500": 2}, "percent_of_heat_by_branch": {"1": 20, "2": 15, "3": 7, "4": 7, "5": 3, "6": 2, "7 to 48": 46}, "modes_that_carry_the_most_heat": [{"branch": 3, "at": "q = (0, 0, 1/3)", "equivalent_wavevectors": 2, "frequency_cm-1": 14, "speed_km_per_s": 3.0, "lifetime_ps": 36, "percent_of_heat": 3.4}, {"branch": 2, "at": "q = (1/9, 0, 1/3)", "equivalent_wavevectors": 4, "frequency_cm-1": 15, "speed_km_per_s": 2.3, "lifetime_ps": 26, "percent_of_heat": 3.3}, {"branch": 2, "at": "q = (1/9, 1/5, 1/3)", "equivalent_wavevectors": 8, "frequency_cm-1": 18, "speed_km_per_s": 1.9, "lifetime_ps": 16, "percent_of_heat": 2.3}, {"branch": 1, "at": "q = (0, 1/5, 1/3)", "equivalent_wavevectors": 4, "frequency_cm-1": 10, "speed_km_per_s": 1.4, "lifetime_ps": 56, "percent_of_heat": 2.2}, {"branch": 1, "at": "q = (1/9, 1/5, 0)", "equivalent_wavevectors": 4, "frequency_cm-1": 11, "speed_km_per_s": 1.6, "lifetime_ps": 34, "percent_of_heat": 2.0}, {"branch": 2, "at": "q = (0, 0, 1/3)", "equivalent_wavevectors": 2, "frequency_cm-1": 6, "speed_km_per_s": 1.3, "lifetime_ps": 100, "percent_of_heat": 1.9}, {"branch": 1, "at": "q = (0, 1/5, 0)", "equivalent_wavevectors": 2, "frequency_cm-1": 7, "speed_km_per_s": 1.4, "lifetime_ps": 77, "percent_of_heat": 1.8}, {"branch": 1, "at": "q = (1/9, 0, 0)", "equivalent_wavevectors": 2, "frequency_cm-1": 8, "speed_km_per_s": 1.4, "lifetime_ps": 41, "percent_of_heat": 1.3}], "heat_capacity_weighted_anharmonic_linewidth_percent_of_frequency": 4.5, "that_linewidth_without_four_phonon_scattering_percent": 2.7, "cubic_forces_at_classical_thermal_displacements_percent_of_harmonic": 21, "four_phonon_percent_of_heat_carrying_phonons_scattering": 24, "tunnelling_percent_of_conductivity": 19}, "structure": {"origin_choice": 2, "cell": {"a": 5.831, "b": 13.601, "c": 24.207}, "sites": [["Cs", "16g", 0.125, 0.125, 0.4475], ["Li", "8a", 0.125, 0.125, 0.125], ["V", "8b", 0.125, 0.125, 0.625], ["S", "32h", 0.0921, 0.2847, 0.9257]], "relaxed_in": "r²SCAN+rVV10", "starting_structure": "a measured one from the Crystallography Open Database"}, "ground_state": {"method": "r²SCAN+rVV10", "program": "dft", "energy_above_hull_meV_per_atom": 0, "magnetic_order": "none"}, "notes_on_the_results": {"notes": ["The conductivity would be 41% higher without four-phonon scattering, and 1% higher in the relaxation-time approximation.", "Our own correction for the longest sound waves, which phono3py's mesh samples poorly, gives 8% of the conductivity.", "The grains' walls are taken to scatter every phonon. The conductivity in grains includes 0.11 W/(m K) of tunnelling, which was calculated again with the walls' scattering added to the modes' widths. The values by axis within one grain include tunnelling.", "Tunnelling isn't calculated again for the mean values without four-phonon scattering and with one isotope of each element, but is held at 0.11 W/(m K).", "By the fitted force constants, the lowest optical mode at Γ is 14 cm⁻¹, with 80% of its kinetic energy on Cs and 18% on S; and the lowest mode of the waves that double the cell, at the zone-boundary point q = (0, 0, 1), is 13 cm⁻¹, with 61% of its kinetic energy on Cs, 27% on S and 11% on V. Under 40 cm⁻¹ the fit can be off by tens of cm⁻¹, and can hide a weak instability. A mode can be low because its atoms are heavy, so these shares needn't show which atom is held most loosely.", "At 300 K its phonons are strongly damped. Heat then also shifts their frequencies, which is left out, and can change the value by a third or more.", "A separate calculation of its harmonic spectrum, by frozen waves, found no imaginary mode at its own wavevectors."]}, "run_times": {"this_property": ["Drawing of randomly displaced supercells: 1 s on 4 vCPUs (Intel Xeon).", "r²SCAN+rVV10 single point, 90 runs: from 10 s (48 atoms, 2×2×2 k-mesh) to 34 s (80 atoms, 12 k-points) on 16 vCPUs (AMD EPYC), summing to 26 min.", "r²SCAN DFPT permittivity and Born charges with their ground state (16 atoms, 40 k-points, further k-points of its own for the field's response): 20 s on 16 vCPUs (AMD EPYC).", "phono3py and FourPhonon, phonon Boltzmann transport with three-phonon scattering and randomly sampled four-phonon processes, after a fit of force constants to given forces (16 atoms, 540 three-phonon q-points): 4.3 min on 16 vCPUs (AMD EPYC).", "Together these used 8.3 vCPU-hours."]}}